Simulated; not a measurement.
{"material": "amorphous Zr₀.₆Nb₀.₄O₂.₂ on GaN", "family": "amorphous insulators on GaN and silicon carbide", "design": {"channel": "GaN", "host": "Zr", "guest": "Nb", "share": 0.4, "nitrogen": 0}, "what": "one periodic stack of amorphous Zr₀.₆Nb₀.₄O₂.₂ and GaN(0001), with two interfaces", "formula": "Ga120Nb14Zr21H18N120O86", "method": "Quenched from the melt with the learned potential PET-MAD, and partly relaxed in r²SCAN with the channel's inner planes held. The barriers use this stack's line-up, HSE06 edges for the channel, and dielectric-dependent PBE0 edges for the vibrating glass. The channel is two mirrored halves, whose backs are capped with hydrogen and face each other across a gap.", "check_against_measurements": {"summary": "Barriers for holes were compared with 18 photoemission values from three groups, mostly of simple oxides on GaN. A change of insulator within one group's values was 0.63 eV off, against 1.03 eV for predicting no change, but among the metal oxides alone it was hardly better than predicting no change. Barriers for electrons failed the same check (1.6 eV off, no better than no change), and oxynitrides, the interface's own dipole and the other properties are unchecked.", "properties": {"barrier for holes": {"bar": "missed, with an error in a change of 0.63 eV, where 0.5 was allowed and predicting no change gives 1.03", "least_change_taken_as_resolved": "0.65 eV"}}, "failed": {"barrier for electrons": "an error in a change of 1.63 eV, against a bar of 0.50 and 1.60 for predicting no change"}}, "known_limit": "Against 12 measured cases on GaN and SiC, ten of this method's conduction edges were within about 0.8 eV, as often high as low. MgO's was about 3 eV too low, and that of an oxide of Al and Ti 1.5 eV too high. So a change in the barrier for electrons between insulators was no better than predicting none.", "caveats": ["By our own rule, a cell is partly crystallised if its cations' strongest Bragg peak is over half a perfect crystal's. Glassy ones have 0.15 to 0.4 of it, and some lie between.", "The hybrid's gaps of these glasses can miss those of real films by about 2 eV either way. Silica's is 9.9 eV against a measured 8.9 (Afanas'ev and Stesmans, 2000), and MgO's barriers on GaN are 2.3 eV for holes and 0.1 for electrons, against a measured 1.2 and 2.8 (Supardan and colleagues, 2019)."], "against_photoemission": "This very pair wasn't compared. In the check's ZrO₂ on GaN, the insulator's conduction edge over the channel's valence edge is 0.32 eV below one group's measured value, and the barrier for holes is 0.75 eV above one group's measured value. This design may miss by another amount.", "quench_ps": 13.8, "partly_crystallised": false, "strongest_bragg_peak_of_the_cations": 0.23, "barriers_ev": {"electrons": 1.24, "holes": 0.862}, "r2scan_gap_at_one_k_point_ev": 2.269, "largest_force_left_ev_angstrom": 0.285, "structure_from_learned_potential": {"lattice_angstrom": [[9.567, 5.524, 0.0], [-9.567, 5.524, 0.0], [0.0, 0.0, 47.082]], "sites_fractional": [["Ga", 0.0033, 0.5076, 0.5936], ["Ga", 0.1681, 0.8419, 0.595], ["Ga", 0.999, 0.0037, 0.5959], ["Ga", 0.164, 0.3369, 0.5978], ["Ga", 0.3333, 0.6668, 0.5934], ["Ga", 0.3343, 0.1765, 0.5958], ["Ga", 0.5015, 0.5031, 0.5964], ["Ga", 0.662, 0.8364, 0.5962], ["Ga", 0.4963, 0.9987, 0.596], ["Ga", 0.6646, 0.3341, 0.5975], ["Ga", 0.8379, 0.6705, 0.5971], ["Ga", 0.8319, 0.1727, 0.5958], ["N", 0.1696, 0.6753, 0.5815], ["N", 0.3347, 0.0084, 0.5826], ["N", 0.1654, 0.1725, 0.5826], ["N", 0.3326, 0.4977, 0.5826], ["N", 0.499, 0.8354, 0.581], ["N", 0.5017, 0.3379, 0.5821], ["N", 0.6695, 0.6711, 0.5833], ["N", 0.8309, 0.0039, 0.5835], ["N", 0.6628, 0.1669, 0.5831], ["N", 0.8315, 0.5012, 0.583], ["N", 0.999, 0.8367, 0.5819], ["N", 0.0002, 0.3377, 0.5818], ["Ga", 0.1672, 0.6681, 0.5402], ["Ga", 0.3339, 0.0014, 0.541], ["Ga", 0.1667, 0.1679, 0.5411], ["Ga", 0.3331, 0.4985, 0.541], ["Ga", 0.5005, 0.834, 0.5402], ["Ga", 0.5004, 0.3339, 0.541], ["Ga", 0.6672, 0.6672, 0.5415], ["Ga", 0.8329, 0.0004, 0.5413], ["Ga", 0.666, 0.1668, 0.5413], ["Ga", 0.8322, 0.5, 0.5412], ["Ga", 0.9994, 0.8334, 0.5408], ["Ga", 0.0006, 0.3335, 0.5407], ["N", 0.0, 0.5, 0.5272], ["N", 0.1667, 0.8333, 0.5272], ["N", 0.0, 0.0, 0.5272], ["N", 0.1667, 0.3333, 0.5272], ["N", 0.3333, 0.6667, 0.5272], ["N", 0.3333, 0.1667, 0.5272], ["N", 0.5, 0.5, 0.5272], ["N", 0.6667, 0.8333, 0.5272], ["N", 0.5, 0.0, 0.5272], ["N", 0.6667, 0.3333, 0.5272], ["N", 0.8333, 0.6667, 0.5272], ["N", 0.8333, 0.1667, 0.5272], ["Ga", 0.0, 0.5, 0.4856], ["Ga", 0.1667, 0.8333, 0.4856], ["Ga", 0.0, 0.0, 0.4856], ["Ga", 0.1667, 0.3333, 0.4856], ["Ga", 0.3333, 0.6667, 0.4856], ["Ga", 0.3333, 0.1667, 0.4856], ["Ga", 0.5, 0.5, 0.4856], ["Ga", 0.6667, 0.8333, 0.4856], ["Ga", 0.5, 0.0, 0.4856], ["Ga", 0.6667, 0.3333, 0.4856], ["Ga", 0.8333, 0.6667, 0.4856], ["Ga", 0.8333, 0.1667, 0.4856], ["N", 0.1667, 0.6667, 0.472], ["N", 0.3333, 1.0, 0.472], ["N", 0.1667, 0.1667, 0.472], ["N", 0.3333, 0.5, 0.472], ["N", 0.5, 0.8333, 0.472], ["N", 0.5, 0.3333, 0.472], ["N", 0.6667, 0.6667, 0.472], ["N", 0.8333, 1.0, 0.472], ["N", 0.6667, 0.1667, 0.472], ["N", 0.8333, 0.5, 0.472], ["N", 0.0, 0.8333, 0.472], ["N", 1.0, 0.3333, 0.472], ["Ga", 0.1667, 0.6667, 0.4304], ["Ga", 0.3333, 1.0, 0.4304], ["Ga", 0.1667, 0.1667, 0.4304], ["Ga", 0.3333, 0.5, 0.4304], ["Ga", 0.5, 0.8333, 0.4304], ["Ga", 0.5, 0.3333, 0.4304], ["Ga", 0.6667, 0.6667, 0.4304], ["Ga", 0.8333, 1.0, 0.4304], ["Ga", 0.6667, 0.1667, 0.4304], ["Ga", 0.8333, 0.5, 0.4304], ["Ga", 0.0, 0.8333, 0.4304], ["Ga", 1.0, 0.3333, 0.4304], ["N", 0.0, 0.5, 0.4168], ["N", 0.1667, 0.8333, 0.4168], ["N", 0.0, 0.0, 0.4168], ["N", 0.1667, 0.3333, 0.4168], ["N", 0.3333, 0.6667, 0.4168], ["N", 0.3333, 0.1667, 0.4168], ["N", 0.5, 0.5, 0.4168], ["N", 0.6667, 0.8333, 0.4168], ["N", 0.5, 0.0, 0.4168], ["N", 0.6667, 0.3333, 0.4168], ["N", 0.8333, 0.6667, 0.4168], ["N", 0.8333, 0.1667, 0.4168], ["Ga", 0.0, 0.5, 0.3753], ["Ga", 0.1667, 0.8333, 0.3753], ["Ga", 0.0, 0.0, 0.3753], ["Ga", 0.1667, 0.3333, 0.3753], ["Ga", 0.3333, 0.6667, 0.3753], ["Ga", 0.3333, 0.1667, 0.3753], ["Ga", 0.5, 0.5, 0.3753], ["Ga", 0.6667, 0.8333, 0.3753], ["Ga", 0.5, 0.0, 0.3753], ["Ga", 0.6667, 0.3333, 0.3753], ["Ga", 0.8333, 0.6667, 0.3753], ["Ga", 0.8333, 0.1667, 0.3753], ["N", 0.1667, 0.6667, 0.3617], ["N", 0.3333, 1.0, 0.3617], ["N", 0.1667, 0.1667, 0.3617], ["N", 0.3333, 0.5, 0.3617], ["N", 0.5, 0.8333, 0.3617], ["N", 0.5, 0.3333, 0.3617], ["N", 0.6667, 0.6667, 0.3617], ["N", 0.8333, 1.0, 0.3617], ["N", 0.6667, 0.1667, 0.3617], ["N", 0.8333, 0.5, 0.3617], ["N", 0.0, 0.8333, 0.3617], ["N", 1.0, 0.3333, 0.3617], ["H", 0.3333, 1.0, 0.34], ["H", 0.1667, 0.1667, 0.34], ["H", 0.3333, 0.5, 0.34], ["H", 0.5, 0.8333, 0.34], ["H", 0.6667, 0.6667, 0.34], ["H", 0.6667, 0.1667, 0.34], ["H", 0.8333, 0.5, 0.34], ["H", 0.0, 0.8333, 0.34], ["H", 1.0, 0.3333, 0.34], ["Ga", 0.0076, 0.5067, 0.9991], ["Ga", 0.1696, 0.8361, 0.0018], ["Ga", 0.0054, 0.007, 0.0025], ["Ga", 0.173, 0.3363, 1.0], ["Ga", 0.338, 0.6716, 0.0001], ["Ga", 0.338, 0.1706, 0.9999], ["Ga", 0.5027, 0.5003, 0.9978], ["Ga", 0.6687, 0.8339, 0.999], ["Ga", 0.5043, 0.0023, 0.0004], ["Ga", 0.6698, 0.3385, 0.001], ["Ga", 0.8338, 0.6715, 0.9972], ["Ga", 0.8356, 0.1675, 0.0072], ["N", 0.1707, 0.6695, 0.0149], ["N", 0.338, 0.0043, 0.0134], ["N", 0.1738, 0.1715, 0.0149], ["N", 0.3385, 0.5043, 0.0129], ["N", 0.5056, 0.8363, 0.0141], ["N", 0.5024, 0.3365, 0.0141], ["N", 0.6667, 0.6677, 0.013], ["N", 0.832, 0.999, 0.0149], ["N", 0.6708, 0.1722, 0.0146], ["N", 0.8394, 0.5062, 0.0121], ["N", 0.0007, 0.8362, 0.0132], ["N", 0.0039, 0.3362, 0.0129], ["Ga", 0.1678, 0.667, 0.0555], ["Ga", 0.334, 0.001, 0.055], ["Ga", 0.1685, 0.1678, 0.0556], ["Ga", 0.3353, 0.5013, 0.0545], ["Ga", 0.5009, 0.8332, 0.055], ["Ga", 0.4997, 0.3342, 0.0551], ["Ga", 0.6663, 0.6663, 0.0543], ["Ga", 0.8322, 0.9976, 0.0563], ["Ga", 0.6655, 0.1672, 0.0561], ["Ga", 0.8347, 0.5018, 0.0543], ["Ga", 0.9994, 0.8326, 0.0549], ["Ga", 0.0026, 0.3358, 0.0555], ["N", 0.0, 0.5, 0.0688], ["N", 0.1667, 0.8333, 0.0688], ["N", 0.0, 0.0, 0.0688], ["N", 0.1667, 0.3333, 0.0688], ["N", 0.3333, 0.6667, 0.0688], ["N", 0.3333, 0.1667, 0.0688], ["N", 0.5, 0.5, 0.0688], ["N", 0.6667, 0.8333, 0.0688], ["N", 0.5, 0.0, 0.0688], ["N", 0.6667, 0.3333, 0.0688], ["N", 0.8333, 0.6667, 0.0688], ["N", 0.8333, 0.1667, 0.0688], ["Ga", 0.0, 0.5, 0.1103], ["Ga", 0.1667, 0.8333, 0.1103], ["Ga", 0.0, 0.0, 0.1103], ["Ga", 0.1667, 0.3333, 0.1103], ["Ga", 0.3333, 0.6667, 0.1103], ["Ga", 0.3333, 0.1667, 0.1103], ["Ga", 0.5, 0.5, 0.1103], ["Ga", 0.6667, 0.8333, 0.1103], ["Ga", 0.5, 0.0, 0.1103], ["Ga", 0.6667, 0.3333, 0.1103], ["Ga", 0.8333, 0.6667, 0.1103], ["Ga", 0.8333, 0.1667, 0.1103], ["N", 0.1667, 0.6667, 0.1239], ["N", 0.3333, 1.0, 0.1239], ["N", 0.1667, 0.1667, 0.1239], ["N", 0.3333, 0.5, 0.1239], ["N", 0.5, 0.8333, 0.1239], ["N", 0.5, 0.3333, 0.1239], ["N", 0.6667, 0.6667, 0.1239], ["N", 0.8333, 1.0, 0.1239], ["N", 0.6667, 0.1667, 0.1239], ["N", 0.8333, 0.5, 0.1239], ["N", 0.0, 0.8333, 0.1239], ["N", 1.0, 0.3333, 0.1239], ["Ga", 0.1667, 0.6667, 0.1655], ["Ga", 0.3333, 1.0, 0.1655], ["Ga", 0.1667, 0.1667, 0.1655], ["Ga", 0.3333, 0.5, 0.1655], ["Ga", 0.5, 0.8333, 0.1655], ["Ga", 0.5, 0.3333, 0.1655], ["Ga", 0.6667, 0.6667, 0.1655], ["Ga", 0.8333, 1.0, 0.1655], ["Ga", 0.6667, 0.1667, 0.1655], ["Ga", 0.8333, 0.5, 0.1655], ["Ga", 0.0, 0.8333, 0.1655], ["Ga", 1.0, 0.3333, 0.1655], ["N", 0.0, 0.5, 0.1791], ["N", 0.1667, 0.8333, 0.1791], ["N", 0.0, 0.0, 0.1791], ["N", 0.1667, 0.3333, 0.1791], ["N", 0.3333, 0.6667, 0.1791], ["N", 0.3333, 0.1667, 0.1791], ["N", 0.5, 0.5, 0.1791], ["N", 0.6667, 0.8333, 0.1791], ["N", 0.5, 0.0, 0.1791], ["N", 0.6667, 0.3333, 0.1791], ["N", 0.8333, 0.6667, 0.1791], ["N", 0.8333, 0.1667, 0.1791], ["Ga", 0.0, 0.5, 0.2207], ["Ga", 0.1667, 0.8333, 0.2207], ["Ga", 0.0, 0.0, 0.2207], ["Ga", 0.1667, 0.3333, 0.2207], ["Ga", 0.3333, 0.6667, 0.2207], ["Ga", 0.3333, 0.1667, 0.2207], ["Ga", 0.5, 0.5, 0.2207], ["Ga", 0.6667, 0.8333, 0.2207], ["Ga", 0.5, 0.0, 0.2207], ["Ga", 0.6667, 0.3333, 0.2207], ["Ga", 0.8333, 0.6667, 0.2207], ["Ga", 0.8333, 0.1667, 0.2207], ["N", 0.1667, 0.6667, 0.2342], ["N", 0.3333, 1.0, 0.2342], ["N", 0.1667, 0.1667, 0.2342], ["N", 0.3333, 0.5, 0.2342], ["N", 0.5, 0.8333, 0.2342], ["N", 0.5, 0.3333, 0.2342], ["N", 0.6667, 0.6667, 0.2342], ["N", 0.8333, 1.0, 0.2342], ["N", 0.6667, 0.1667, 0.2342], ["N", 0.8333, 0.5, 0.2342], ["N", 0.0, 0.8333, 0.2342], ["N", 1.0, 0.3333, 0.2342], ["H", 0.3333, 1.0, 0.2559], ["H", 0.1667, 0.1667, 0.2559], ["H", 0.3333, 0.5, 0.2559], ["H", 0.5, 0.8333, 0.2559], ["H", 0.6667, 0.6667, 0.2559], ["H", 0.6667, 0.1667, 0.2559], ["H", 0.8333, 0.5, 0.2559], ["H", 0.0, 0.8333, 0.2559], ["H", 1.0, 0.3333, 0.2559], ["O", 0.6278, 0.4647, 0.9084], ["O", 0.5311, 0.9218, 0.8816], ["O", 0.6696, 0.2655, 0.6962], ["Zr", 0.9459, 0.6252, 0.7563], ["Nb", 0.075, 0.3434, 0.8264], ["Zr", 0.7718, 0.8027, 0.77], ["O", 0.1483, 0.023, 0.7364], ["O", 0.2164, 0.918, 0.7894], ["Zr", 0.2356, 0.2423, 0.7259], ["O", 0.7945, 0.4784, 0.7325], ["O", 0.8773, 0.987, 0.7401], ["O", 0.4246, 0.6198, 0.8502], ["Nb", 0.5177, 0.0875, 0.7016], ["Nb", 0.5394, 0.5987, 0.8241], ["O", 0.0545, 0.5304, 0.9612], ["O", 0.2747, 0.6759, 0.7851], ["O", 0.6378, 0.3219, 0.6362], ["Zr", 0.9192, 0.9966, 0.8275], ["O", 0.3403, 0.237, 0.7601], ["O", 0.2655, 0.1221, 0.8264], ["O", 0.5506, 0.1999, 0.9111], ["O", 0.8776, 0.4315, 0.8878], ["O", 0.7433, 0.0255, 0.9164], ["O", 0.4774, 0.4161, 0.8142], ["Zr", 0.2551, 0.1783, 0.8658], ["O", 0.0596, 0.164, 0.8021], ["O", 0.182, 0.5616, 0.9006], ["Nb", 0.5118, 0.3014, 0.9359], ["Nb", 0.4304, 0.7983, 0.6575], ["Nb", 0.8617, 0.3683, 0.7165], ["O", 0.9541, 0.5036, 0.6831], ["O", 0.0211, 0.0175, 0.6343], ["O", 0.6317, 0.5345, 0.686], ["O", 0.016, 0.6474, 0.7994], ["O", 0.7056, 0.6468, 0.8426], ["O", 0.2002, 0.3408, 0.9617], ["Zr", 0.4314, 0.0186, 0.8619], ["Zr", 0.0597, 0.6924, 0.6627], ["Nb", 0.9853, 0.3553, 0.6545], ["O", 0.5273, 0.5044, 0.6358], ["O", 0.4669, 0.9481, 0.6341], ["O", 0.0005, 0.0682, 0.9668], ["Zr", 0.7494, 0.0671, 0.8739], ["O", 0.7746, 0.6011, 0.7834], ["Nb", 0.9555, 0.9238, 0.7107], ["O", 0.9556, 0.284, 0.6914], ["O", 0.0633, 0.7078, 0.9094], ["O", 0.3906, 0.3556, 0.6983], ["O", 0.7457, 0.9233, 0.851], ["O", 0.3318, 0.4932, 0.7347], ["O", 0.8517, 0.6812, 0.6373], ["O", 0.1701, 0.8221, 0.963], ["O", 0.5232, 0.7028, 0.9134], ["Zr", 0.1683, 0.0295, 0.6573], ["O", 0.6335, 0.815, 0.6354], ["O", 0.0193, 0.1773, 0.9157], ["O", 0.8062, 0.8392, 0.687], ["Zr", 0.5408, 0.8898, 0.9338], ["O", 0.4413, 0.0329, 0.7388], ["O", 0.2599, 0.7597, 0.8593], ["O", 0.5463, 0.9502, 0.6889], ["O", 0.0963, 0.1025, 0.6926], ["O", 0.3428, 0.6552, 0.6319], ["Zr", 0.29, 0.2638, 0.7991], ["O", 0.6554, 0.1707, 0.8609], ["Zr", 0.8813, 0.9705, 0.9327], ["O", 0.834, 0.8039, 0.9072], ["Zr", 0.6635, 0.3499, 0.8741], ["Nb", 0.0458, 0.5779, 0.8774], ["O", 0.5424, 0.0118, 0.9632], ["O", 0.0567, 0.8479, 0.6858], ["O", 0.9888, 0.7061, 0.8563], ["O", 0.8126, 0.6878, 0.9595], ["O", 0.0852, 0.5062, 0.8423], ["O", 0.341, 0.1851, 0.9601], ["Zr", 0.0401, 0.8667, 0.8904], ["Zr", 0.38, 0.7014, 0.8835], ["O", 0.1322, 0.3466, 0.6373], ["O", 0.3494, 0.7059, 0.9618], ["O", 0.3314, 0.2, 0.6357], ["O", 0.767, 0.4497, 0.8369], ["O", 0.0243, 0.5309, 0.6328], ["Nb", 0.5024, 0.5659, 0.7111], ["O", 0.2081, 0.3182, 0.8484], ["O", 0.0861, 0.9934, 0.9245], ["O", 0.4119, 0.9514, 0.8239], ["O", 0.6422, 0.3232, 0.9626], ["O", 0.0989, 0.2743, 0.7472], ["O", 0.5203, 0.4903, 0.9585], ["O", 0.2502, 0.9927, 0.8803], ["O", 0.3231, 0.2734, 0.9096], ["Zr", 0.9109, 0.1598, 0.7671], ["O", 0.0258, 0.4927, 0.7418], ["O", 0.9212, 0.1958, 0.8459], ["O", 0.9117, 0.7782, 0.7408], ["O", 0.2576, 0.7492, 0.6752], ["O", 0.795, 0.9853, 0.7905], ["Nb", 0.183, 0.6923, 0.9411], ["O", 0.9919, 0.3518, 0.7902], ["Zr", 0.2339, 0.7714, 0.8149], ["Zr", 0.6935, 0.6936, 0.6558], ["Nb", 0.2501, 0.9465, 0.7519], ["O", 0.1493, 0.7675, 0.74], ["O", 0.1607, 0.8602, 0.6343], ["Nb", 0.8523, 0.6256, 0.8208], ["O", 0.9042, 0.8323, 0.8069], ["O", 0.4965, 0.6815, 0.6835], ["O", 0.8396, 0.2187, 0.6344], ["O", 0.3844, 0.1085, 0.6819], ["O", 0.2494, 0.4307, 0.7989], ["O", 0.4647, 0.2371, 0.8622], ["O", 0.3463, 0.8182, 0.917], ["Nb", 0.1731, 0.2024, 0.936], ["Zr", 0.5102, 0.3412, 0.6608], ["O", 0.5893, 0.713, 0.7931], ["Zr", 0.1904, 0.494, 0.7635], ["Zr", 0.6601, 0.6405, 0.9311], ["O", 0.7993, 0.2153, 0.7421], ["O", 0.6258, 0.6765, 0.7381], ["O", 0.6862, 0.8451, 0.9586], ["O", 0.0358, 0.0137, 0.8635]]}, "structure_after_r2scan": {"lattice_angstrom": [[9.567, 5.524, 0.0], [-9.567, 5.524, 0.0], [0.0, 0.0, 47.082]], "sites_fractional": [["Ga", 0.0003, 0.5023, 0.5942], ["Ga", 0.1648, 0.8341, 0.5954], ["Ga", 0.9978, 0.9983, 0.5958], ["Ga", 0.1623, 0.3322, 0.5973], ["Ga", 0.3304, 0.6624, 0.5935], ["Ga", 0.3308, 0.1691, 0.5957], ["Ga", 0.4979, 0.4954, 0.5963], ["Ga", 0.6591, 0.8293, 0.5963], ["Ga", 0.4952, 0.994, 0.5961], ["Ga", 0.6627, 0.3288, 0.5971], ["Ga", 0.8334, 0.6651, 0.5959], ["Ga", 0.83, 0.1681, 0.5953], ["N", 0.1663, 0.6692, 0.5814], ["N", 0.3321, 0.0017, 0.5829], ["N", 0.1635, 0.1678, 0.5824], ["N", 0.3308, 0.4941, 0.5825], ["N", 0.4971, 0.8305, 0.5811], ["N", 0.4985, 0.3312, 0.5819], ["N", 0.6646, 0.665, 0.5827], ["N", 0.8287, 0.9982, 0.5838], ["N", 0.6609, 0.162, 0.5826], ["N", 0.8294, 0.4961, 0.5827], ["N", 0.9977, 0.8319, 0.5817], ["N", 0.9987, 0.3337, 0.5817], ["Ga", 0.1667, 0.6675, 0.5403], ["Ga", 0.3335, 0.0005, 0.5412], ["Ga", 0.1665, 0.1675, 0.5411], ["Ga", 0.333, 0.4982, 0.541], ["Ga", 0.5002, 0.8335, 0.5404], ["Ga", 0.5, 0.3332, 0.5409], ["Ga", 0.6663, 0.6664, 0.5412], ["Ga", 0.8326, 0.9996, 0.5414], ["Ga", 0.6655, 0.1662, 0.5411], ["Ga", 0.8322, 0.4993, 0.5411], ["Ga", 0.9996, 0.833, 0.5407], ["Ga", 0.0005, 0.3334, 0.5407], ["N", 0.0, 0.5, 0.5272], ["N", 0.1667, 0.8333, 0.5272], ["N", 0.0, 0.0, 0.5272], ["N", 0.1667, 0.3333, 0.5272], ["N", 0.3333, 0.6667, 0.5272], ["N", 0.3333, 0.1667, 0.5272], ["N", 0.5, 0.5, 0.5272], ["N", 0.6667, 0.8333, 0.5272], ["N", 0.5, 0.0, 0.5272], ["N", 0.6667, 0.3333, 0.5272], ["N", 0.8333, 0.6667, 0.5272], ["N", 0.8333, 0.1667, 0.5272], ["Ga", 0.0, 0.5, 0.4856], ["Ga", 0.1667, 0.8333, 0.4856], ["Ga", 0.0, 0.0, 0.4856], ["Ga", 0.1667, 0.3333, 0.4856], ["Ga", 0.3333, 0.6667, 0.4856], ["Ga", 0.3333, 0.1667, 0.4856], ["Ga", 0.5, 0.5, 0.4856], ["Ga", 0.6667, 0.8333, 0.4856], ["Ga", 0.5, 0.0, 0.4856], ["Ga", 0.6667, 0.3333, 0.4856], ["Ga", 0.8333, 0.6667, 0.4856], ["Ga", 0.8333, 0.1667, 0.4856], ["N", 0.1667, 0.6667, 0.472], ["N", 0.3333, 1.0, 0.472], ["N", 0.1667, 0.1667, 0.472], ["N", 0.3333, 0.5, 0.472], ["N", 0.5, 0.8333, 0.472], ["N", 0.5, 0.3333, 0.472], ["N", 0.6667, 0.6667, 0.472], ["N", 0.8333, 1.0, 0.472], ["N", 0.6667, 0.1667, 0.472], ["N", 0.8333, 0.5, 0.472], ["N", 0.0, 0.8333, 0.472], ["N", 1.0, 0.3333, 0.472], ["Ga", 0.1667, 0.6667, 0.4304], ["Ga", 0.3333, 1.0, 0.4304], ["Ga", 0.1667, 0.1667, 0.4304], ["Ga", 0.3333, 0.5, 0.4304], ["Ga", 0.5, 0.8333, 0.4304], ["Ga", 0.5, 0.3333, 0.4304], ["Ga", 0.6667, 0.6667, 0.4304], ["Ga", 0.8333, 1.0, 0.4304], ["Ga", 0.6667, 0.1667, 0.4304], ["Ga", 0.8333, 0.5, 0.4304], ["Ga", 0.0, 0.8333, 0.4304], ["Ga", 1.0, 0.3333, 0.4304], ["N", 0.0, 0.5, 0.4168], ["N", 0.1667, 0.8333, 0.4168], ["N", 0.0, 0.0, 0.4168], ["N", 0.1667, 0.3333, 0.4168], ["N", 0.3333, 0.6667, 0.4168], ["N", 0.3333, 0.1667, 0.4168], ["N", 0.5, 0.5, 0.4168], ["N", 0.6667, 0.8333, 0.4168], ["N", 0.5, 0.0, 0.4168], ["N", 0.6667, 0.3333, 0.4168], ["N", 0.8333, 0.6667, 0.4168], ["N", 0.8333, 0.1667, 0.4168], ["Ga", 0.0, 0.5, 0.3753], ["Ga", 0.1667, 0.8333, 0.3753], ["Ga", 0.0, 0.0, 0.3753], ["Ga", 0.1667, 0.3333, 0.3753], ["Ga", 0.3333, 0.6667, 0.3753], ["Ga", 0.3333, 0.1667, 0.3753], ["Ga", 0.5, 0.5, 0.3753], ["Ga", 0.6667, 0.8333, 0.3753], ["Ga", 0.5, 0.0, 0.3753], ["Ga", 0.6667, 0.3333, 0.3753], ["Ga", 0.8333, 0.6667, 0.3753], ["Ga", 0.8333, 0.1667, 0.3753], ["N", 0.1667, 0.6667, 0.3617], ["N", 0.3333, 1.0, 0.3617], ["N", 0.1667, 0.1667, 0.3617], ["N", 0.3333, 0.5, 0.3617], ["N", 0.5, 0.8333, 0.3617], ["N", 0.5, 0.3333, 0.3617], ["N", 0.6667, 0.6667, 0.3617], ["N", 0.8333, 1.0, 0.3617], ["N", 0.6667, 0.1667, 0.3617], ["N", 0.8333, 0.5, 0.3617], ["N", 0.0, 0.8333, 0.3617], ["N", 1.0, 0.3333, 0.3617], ["H", 0.3333, 1.0, 0.34], ["H", 0.1667, 0.1667, 0.34], ["H", 0.3333, 0.5, 0.34], ["H", 0.5, 0.8333, 0.34], ["H", 0.6667, 0.6667, 0.34], ["H", 0.6667, 0.1667, 0.34], ["H", 0.8333, 0.5, 0.34], ["H", 0.0, 0.8333, 0.34], ["H", 1.0, 0.3333, 0.34], ["Ga", 0.0068, 0.5053, 0.9992], ["Ga", 0.1686, 0.8345, 0.0006], ["Ga", 0.0055, 0.0051, 0.0016], ["Ga", 0.173, 0.338, 0.0014], ["Ga", 0.3382, 0.6714, 0.0001], ["Ga", 0.3365, 0.1694, 0.9996], ["Ga", 0.502, 0.4993, 0.998], ["Ga", 0.6696, 0.8329, 0.9983], ["Ga", 0.5039, 0.0014, 0.0], ["Ga", 0.6679, 0.3373, 0.0008], ["Ga", 0.8326, 0.6688, 0.997], ["Ga", 0.8343, 0.1683, 0.0071], ["N", 0.1708, 0.6695, 0.0146], ["N", 0.3366, 0.0026, 0.013], ["N", 0.1717, 0.1702, 0.0146], ["N", 0.3391, 0.5049, 0.0134], ["N", 0.5069, 0.8361, 0.0138], ["N", 0.5007, 0.3352, 0.0141], ["N", 0.6668, 0.6673, 0.0129], ["N", 0.8339, 0.0001, 0.0137], ["N", 0.669, 0.171, 0.0145], ["N", 0.8383, 0.504, 0.0121], ["N", 0.0004, 0.8346, 0.0128], ["N", 0.003, 0.3359, 0.0135], ["Ga", 0.1677, 0.6673, 0.0553], ["Ga", 0.3336, 0.0005, 0.0547], ["Ga", 0.1681, 0.1673, 0.0555], ["Ga", 0.3357, 0.5018, 0.0548], ["Ga", 0.5011, 0.8333, 0.0548], ["Ga", 0.4994, 0.334, 0.055], ["Ga", 0.6663, 0.6662, 0.0542], ["Ga", 0.8324, 0.9976, 0.0558], ["Ga", 0.665, 0.1672, 0.056], ["Ga", 0.8344, 0.5015, 0.0542], ["Ga", 0.9995, 0.8323, 0.0546], ["Ga", 0.0022, 0.3357, 0.0558], ["N", 0.0, 0.5, 0.0688], ["N", 0.1667, 0.8333, 0.0688], ["N", 0.0, 0.0, 0.0688], ["N", 0.1667, 0.3333, 0.0688], ["N", 0.3333, 0.6667, 0.0688], ["N", 0.3333, 0.1667, 0.0688], ["N", 0.5, 0.5, 0.0688], ["N", 0.6667, 0.8333, 0.0688], ["N", 0.5, 0.0, 0.0688], ["N", 0.6667, 0.3333, 0.0688], ["N", 0.8333, 0.6667, 0.0688], ["N", 0.8333, 0.1667, 0.0688], ["Ga", 0.0, 0.5, 0.1103], ["Ga", 0.1667, 0.8333, 0.1103], ["Ga", 0.0, 0.0, 0.1103], ["Ga", 0.1667, 0.3333, 0.1103], ["Ga", 0.3333, 0.6667, 0.1103], ["Ga", 0.3333, 0.1667, 0.1103], ["Ga", 0.5, 0.5, 0.1103], ["Ga", 0.6667, 0.8333, 0.1103], ["Ga", 0.5, 0.0, 0.1103], ["Ga", 0.6667, 0.3333, 0.1103], ["Ga", 0.8333, 0.6667, 0.1103], ["Ga", 0.8333, 0.1667, 0.1103], ["N", 0.1667, 0.6667, 0.1239], ["N", 0.3333, 1.0, 0.1239], ["N", 0.1667, 0.1667, 0.1239], ["N", 0.3333, 0.5, 0.1239], ["N", 0.5, 0.8333, 0.1239], ["N", 0.5, 0.3333, 0.1239], ["N", 0.6667, 0.6667, 0.1239], ["N", 0.8333, 1.0, 0.1239], ["N", 0.6667, 0.1667, 0.1239], ["N", 0.8333, 0.5, 0.1239], ["N", 0.0, 0.8333, 0.1239], ["N", 1.0, 0.3333, 0.1239], ["Ga", 0.1667, 0.6667, 0.1655], ["Ga", 0.3333, 1.0, 0.1655], ["Ga", 0.1667, 0.1667, 0.1655], ["Ga", 0.3333, 0.5, 0.1655], ["Ga", 0.5, 0.8333, 0.1655], ["Ga", 0.5, 0.3333, 0.1655], ["Ga", 0.6667, 0.6667, 0.1655], ["Ga", 0.8333, 1.0, 0.1655], ["Ga", 0.6667, 0.1667, 0.1655], ["Ga", 0.8333, 0.5, 0.1655], ["Ga", 0.0, 0.8333, 0.1655], ["Ga", 1.0, 0.3333, 0.1655], ["N", 0.0, 0.5, 0.1791], ["N", 0.1667, 0.8333, 0.1791], ["N", 0.0, 0.0, 0.1791], ["N", 0.1667, 0.3333, 0.1791], ["N", 0.3333, 0.6667, 0.1791], ["N", 0.3333, 0.1667, 0.1791], ["N", 0.5, 0.5, 0.1791], ["N", 0.6667, 0.8333, 0.1791], ["N", 0.5, 0.0, 0.1791], ["N", 0.6667, 0.3333, 0.1791], ["N", 0.8333, 0.6667, 0.1791], ["N", 0.8333, 0.1667, 0.1791], ["Ga", 0.0, 0.5, 0.2207], ["Ga", 0.1667, 0.8333, 0.2207], ["Ga", 0.0, 0.0, 0.2207], ["Ga", 0.1667, 0.3333, 0.2207], ["Ga", 0.3333, 0.6667, 0.2207], ["Ga", 0.3333, 0.1667, 0.2207], ["Ga", 0.5, 0.5, 0.2207], ["Ga", 0.6667, 0.8333, 0.2207], ["Ga", 0.5, 0.0, 0.2207], ["Ga", 0.6667, 0.3333, 0.2207], ["Ga", 0.8333, 0.6667, 0.2207], ["Ga", 0.8333, 0.1667, 0.2207], ["N", 0.1667, 0.6667, 0.2342], ["N", 0.3333, 1.0, 0.2342], ["N", 0.1667, 0.1667, 0.2342], ["N", 0.3333, 0.5, 0.2342], ["N", 0.5, 0.8333, 0.2342], ["N", 0.5, 0.3333, 0.2342], ["N", 0.6667, 0.6667, 0.2342], ["N", 0.8333, 1.0, 0.2342], ["N", 0.6667, 0.1667, 0.2342], ["N", 0.8333, 0.5, 0.2342], ["N", 0.0, 0.8333, 0.2342], ["N", 1.0, 0.3333, 0.2342], ["H", 0.3333, 1.0, 0.2559], ["H", 0.1667, 0.1667, 0.2559], ["H", 0.3333, 0.5, 0.2559], ["H", 0.5, 0.8333, 0.2559], ["H", 0.6667, 0.6667, 0.2559], ["H", 0.6667, 0.1667, 0.2559], ["H", 0.8333, 0.5, 0.2559], ["H", 0.0, 0.8333, 0.2559], ["H", 1.0, 0.3333, 0.2559], ["O", 0.6198, 0.4607, 0.9087], ["O", 0.495, 0.9002, 0.8744], ["O", 0.6697, 0.2428, 0.6963], ["Zr", 0.9446, 0.5977, 0.7553], ["Nb", 0.051, 0.2923, 0.8267], ["Zr", 0.7517, 0.7554, 0.7703], ["O", 0.1356, 0.9866, 0.7341], ["O", 0.1999, 0.891, 0.7895], ["Zr", 0.2248, 0.2071, 0.7268], ["O", 0.8013, 0.4605, 0.7294], ["O", 0.8599, 0.9495, 0.7397], ["O", 0.4047, 0.5753, 0.8519], ["Nb", 0.5169, 0.0662, 0.7013], ["Nb", 0.5153, 0.5423, 0.8265], ["O", 0.0535, 0.5228, 0.9615], ["O", 0.2664, 0.6343, 0.784], ["O", 0.6325, 0.3087, 0.6355], ["Zr", 0.8824, 0.9469, 0.8285], ["O", 0.3122, 0.1772, 0.7626], ["O", 0.2774, 0.0814, 0.8317], ["O", 0.5476, 0.1998, 0.911], ["O", 0.8553, 0.411, 0.8884], ["O", 0.7241, 0.001, 0.9124], ["O", 0.4528, 0.3649, 0.8129], ["Zr", 0.2306, 0.1417, 0.8731], ["O", 0.0372, 0.1083, 0.8022], ["O", 0.174, 0.544, 0.9013], ["Nb", 0.5073, 0.2975, 0.9357], ["Nb", 0.4437, 0.7916, 0.6569], ["Nb", 0.8622, 0.3383, 0.7165], ["O", 0.9734, 0.4862, 0.6842], ["O", 0.0205, 0.0018, 0.634], ["O", 0.6184, 0.5071, 0.6857], ["O", 0.0115, 0.6145, 0.7997], ["O", 0.6744, 0.5706, 0.8459], ["O", 0.192, 0.3411, 0.963], ["Zr", 0.4161, 0.0267, 0.8538], ["Zr", 0.0841, 0.6793, 0.6653], ["Nb", 0.9842, 0.341, 0.6543], ["O", 0.5133, 0.4828, 0.6354], ["O", 0.475, 0.9417, 0.6341], ["O", 0.0107, 0.0439, 0.9637], ["Zr", 0.7044, 0.03, 0.8704], ["O", 0.7703, 0.5613, 0.7817], ["Nb", 0.9435, 0.8919, 0.7107], ["O", 0.9461, 0.2552, 0.6904], ["O", 0.0534, 0.6848, 0.9094], ["O", 0.3799, 0.3229, 0.6986], ["O", 0.7121, 0.8756, 0.8522], ["O", 0.317, 0.4492, 0.7352], ["O", 0.8308, 0.6669, 0.6349], ["O", 0.1682, 0.8157, 0.9617], ["O", 0.5183, 0.6951, 0.9121], ["Zr", 0.1618, 0.0087, 0.6578], ["O", 0.6214, 0.7949, 0.6354], ["O", 0.009, 0.1811, 0.9186], ["O", 0.7959, 0.8118, 0.6865], ["Zr", 0.5292, 0.872, 0.9349], ["O", 0.4355, 0.0096, 0.738], ["O", 0.2222, 0.6964, 0.8548], ["O", 0.5581, 0.9373, 0.6882], ["O", 0.0853, 0.075, 0.6927], ["O", 0.3292, 0.6511, 0.6321], ["Zr", 0.2631, 0.2015, 0.8026], ["O", 0.6305, 0.1601, 0.8586], ["Zr", 0.8803, 0.9693, 0.929], ["O", 0.8336, 0.7938, 0.9074], ["Zr", 0.6507, 0.3511, 0.8723], ["Nb", 0.0313, 0.5449, 0.8775], ["O", 0.5384, 0.0039, 0.9628], ["O", 0.0481, 0.821, 0.6852], ["O", 0.9676, 0.6695, 0.857], ["O", 0.8075, 0.6735, 0.9593], ["O", 0.0477, 0.4352, 0.8465], ["O", 0.3325, 0.1811, 0.96], ["Zr", 0.0269, 0.8351, 0.8888], ["Zr", 0.3691, 0.6848, 0.8817], ["O", 0.132, 0.3361, 0.6367], ["O", 0.3498, 0.6997, 0.9616], ["O", 0.3231, 0.1796, 0.6354], ["O", 0.7639, 0.4094, 0.8338], ["O", 0.0188, 0.5179, 0.6333], ["Nb", 0.4862, 0.5321, 0.7106], ["O", 0.1815, 0.2574, 0.8479], ["O", 0.089, 0.0096, 0.9143], ["O", 0.4076, 0.9178, 0.8204], ["O", 0.6363, 0.3181, 0.9627], ["O", 0.0813, 0.2309, 0.7471], ["O", 0.5128, 0.4876, 0.9588], ["O", 0.2439, 0.9595, 0.8802], ["O", 0.3147, 0.272, 0.9107], ["Zr", 0.8922, 0.1143, 0.7669], ["O", 0.0211, 0.4598, 0.7429], ["O", 0.8863, 0.1409, 0.8439], ["O", 0.9012, 0.7473, 0.7408], ["O", 0.2778, 0.7505, 0.6782], ["O", 0.7719, 0.938, 0.7898], ["Nb", 0.1783, 0.6817, 0.9404], ["O", 0.9751, 0.3058, 0.7906], ["Zr", 0.2321, 0.7429, 0.8121], ["Zr", 0.6796, 0.6675, 0.6559], ["Nb", 0.2467, 0.9277, 0.7523], ["O", 0.1479, 0.7469, 0.7404], ["O", 0.1595, 0.8413, 0.6348], ["Nb", 0.8458, 0.5861, 0.8196], ["O", 0.8692, 0.7791, 0.8092], ["O", 0.4818, 0.6517, 0.6836], ["O", 0.837, 0.2102, 0.6337], ["O", 0.3851, 0.0876, 0.6806], ["O", 0.2272, 0.3769, 0.8002], ["O", 0.4462, 0.2397, 0.8656], ["O", 0.3407, 0.8019, 0.916], ["Nb", 0.1667, 0.2044, 0.9378], ["Zr", 0.5002, 0.3169, 0.6603], ["O", 0.5772, 0.6587, 0.7957], ["Zr", 0.1782, 0.4483, 0.7647], ["Zr", 0.6546, 0.6344, 0.9316], ["O", 0.7924, 0.185, 0.7419], ["O", 0.6091, 0.6394, 0.7381], ["O", 0.6878, 0.8409, 0.9578], ["O", 0.0215, 0.9687, 0.8593]]}, "definitions": "The barrier for holes is the channel's valence edge less the insulator's, and that for electrons is the insulator's conduction edge less the channel's. By our own rule, the glass's valence edge passes over one filled level for every 20 anions, which in oxides usually puts it 0.2 to 0.7 eV under the highest, and with nitrogen can put it further. Its conduction edge passes over up to as many empty levels that are spread over fewer than ten atoms.", "run_times": ["r²SCAN and HSE06 on the channel's crystal (4 atoms): 11 s on 16 vCPUs (Intel Xeon).", "melt, quench and vibrations of the glass with PET-MAD, 6 runs (96 atoms): 1,374 to 2,342 s each on 4 vCPUs (AMD EPYC).", "r²SCAN relaxation of the glass in the DFT code, 6 runs (96 atoms): 196 to 757 s each on 16 vCPUs (Intel Xeon).", "levels of the glass in the DFT code, once with HSE06 and twice with dielectric-dependent PBE0, 6 runs (96 atoms): 239 to 352 s each on 16 vCPUs (AMD EPYC, Intel Xeon).", "melt and quench of the insulator on the channel with PET-MAD, 10 runs (289 atoms): 1,185 to 1,449 s each on 16 vCPUs (AMD EPYC).", "r²SCAN relaxation of the stack in the DFT code, 10 runs (379 atoms): 401 to 1,022 s each on 16 vCPUs (Intel Xeon)."]}